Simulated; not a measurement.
{"formula": "AgRuTeO6", "space_group": "P-31c", "property": "infrared spectrum", "method": {"name": "PBEsol+U (U = 3.5 eV on Ru), from the harmonic vibrations at Γ and the Born charges", "program": "dft", "known_error": "In our tests of r²SCAN on 200 measured infrared and Raman lines of 41 crystals, half of the frequencies were within 1.6% and nine in ten within 7%, soft ones worst, but no intensity was compared with a measurement; none of those tests was on a magnet or was in PBEsol+U."}, "notes": ["By symmetry, the optical modes are 3A1g + 8Eg, seen in Raman spectra alone; 5A2u + 9Eu, seen in infrared spectra alone; and 4A1u + 5A2g, seen in neither.", "Only a few kinds of bond are examined in naming a mode's motion, so it may also stretch others.", "The magnetic order has less symmetry than the atoms, and the modes are averaged over its domains, so any splitting that it causes is left out.", "The lines are at their harmonic, transverse frequencies. Stability away from Γ wasn't calculated. Intensities are areas, averaged over directions and for a mole of the formula as it's written. A relative one has the largest as 100, and is null where symmetry forbids the line. Brackets give the direction of the field that is absorbed. Only the main shares of the kinetic energy are given.", "The values leave out spin–orbit coupling.", "The remaining notes are on the crystal's structure and ground state.", "The magnetic orders were compared without spin–orbit coupling, which is strong on Ru, and can change which is lowest.", "r²SCAN can choose the wrong magnetic order, or give one to a crystal that really has none."], "caution": "The crystal's structure or ground state is in some doubt; see the notes after the results.", "structure": {"cell": {"a": 5.192, "c": 10.003}, "sites": [["Ag", "2b", 0, 0, 0], ["Ru", "2c", "1/3", "2/3", 0.25], ["Te", "2d", "2/3", "1/3", 0.25], ["O", "12i", -0.0016, 0.372, 0.1432]], "relaxed_in": "r²SCAN", "starting_structure": "a calculated one from the Alexandria database"}, "values": {"infrared_active_lines": 14, "strongest_line_cm-1": null}, "ground_state": {"method": "r²SCAN", "program": "dft", "energy_above_hull_meV_per_atom": 0, "magnetic_order": "antiferromagnetic"}, "notes_on_the_results": {"notes": ["In r²SCAN the gap is under 0.3 eV, so the crystal was relaxed again in PBEsol+U, with a U of 3.5 eV on Ru. These results are for that crystal, and the structure that is given is the one from which it began. The new cell is 2.5% smaller, and its gap on the k-mesh is 0.07 eV. In PBEsol+U the gap is only 0.07 eV, under our limit of 0.1 eV, below which the response to a field may not be converged. So the spectrum's numbers are only as calculated, and none but the number of lines counts as a value.", "The Born charges, as means over directions and each element's atoms, are 1.16 for Ag, 5.28 for Ru, 4.64 for Te and −1.85 for O. A line's dipole needn't follow from the mean Born charges, since their principal values run from 0.69 to 1.40 for Ag, from 0.84 to 6.53 for Te and from −3.82 to −0.72 for O.", "The remaining notes are on the crystal's structure and ground state.", "A non-collinear magnetic order, of which none was calculated, is likely to be lower.", "In its magnetic order, a distortion shifts atoms by up to 0.02 Å, which is averaged out in the structure that is given.", "The ground state's band edges weren't searched for again with spin–orbit coupling, so its gap with that may be too wide.", "Without a U, the gap in r²SCAN of a compound with moments on an open d shell can be several times too narrow."]}, "run_times": {"this_property": ["PBEsol+U single point, 6 runs (36 atoms, 24 k-points, spin-polarised): 19 to 39 s each on 4 vCPUs, summing to 3.1 min.", "PBEsol+U single point (36 atoms, 224 k-points, spin-polarised): 30 s on 16 vCPUs (AMD EPYC).", "PBEsol+U search for the lowest filling of the orbitals (36 atoms, 6 k-points, spin-polarised, light settings): 29 s on 4 vCPUs (AMD EPYC).", "PBEsol+U relaxation, 2 runs (36 atoms, spin-polarised): 20 s (90 k-points, 2 steps) and 31 s (54 k-points, 7 steps) on 16 vCPUs.", "PBEsol+U single point with band energies, 2 runs (36 atoms, 224 k-points, spin-polarised): 22 s (bands at 5 k-points) and 81 s (bands at 174 k-points) on 16 vCPUs (AMD EPYC).", "PBEsol+U DFPT Γ-point phonons, permittivity and Born charges with their ground state (36 atoms, 90 k-points, spin-polarised): 4.2 h on 32 vCPUs (Intel Xeon).", "PBEsol+U DFPT permittivity and Born charges with their ground state (36 atoms, 350 k-points, further k-points of its own for the field's response, spin-polarised): 12 min on 16 vCPUs (AMD EPYC).", "Together these used 140 vCPU-hours."]}}